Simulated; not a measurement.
{"material": "amorphous Ge₃₈In₉Se₅₃", "nominal_atomic_percent": {"Ge": 38.0, "In": 9.0, "Se": 53.0}, "how_its_cells_were_made": "A learned potential (a NEP) cooled 6 melts of about 99 atoms (starting temperature 1200 K) at 0.7 to 2.1 K/ps, under 0.3 GPa, and another, PET-MAD, annealed them. VASP, in r²SCAN+rVV10 without spin, then relaxed each glass's atoms and volume at 0 K. The melts were cooled under a load, which was chosen to bring six trial glasses near their measured densities. So fast a quench leaves more disorder than a real glass has, and the composition may really crystallise or unmix.", "cell": "Number 3 of 6. One cell's values scatter about the glass's.", "atoms_in_the_cell": {"Ge": 37, "In": 8, "Se": 51}, "structure": {"method": "A learned potential's quench, last relaxed in r²SCAN+rVV10 by our DFT code.", "cubic_cell_side_angstrom": 13.658, "positions_angstrom": {"Ge": [[5.89, 12.01, 8.77], [2.12, 8.2, 10.59], [7.89, 5.86, 4.78], [1.01, 7.6, 4.82], [8.98, 11.35, 8.9], [0.25, 3.99, 3.47], [8.32, 9.17, 12.5], [9.41, 12.95, 12.68], [5.71, 4.32, 7.46], [13.03, 6.83, 9.18], [10.81, 7.21, 6.19], [11.82, 12.74, 6.59], [4.55, 10.14, 4.07], [12.62, 10.06, 9.94], [4.68, 10.75, 11.73], [0.57, 12.3, 1.36], [2.22, 4.73, 7.42], [0.1, 6.61, 1.32], [8.98, 5.86, 12.52], [1.49, 0.28, 7.44], [3.35, 12.11, 3.27], [1.56, 2.55, 10.91], [8.15, 2.64, 10.76], [3.88, 1.55, 1.45], [6.16, 3.93, 9.99], [9.96, 6.45, 1.87], [10.54, 10.85, 5.53], [3.46, 5.81, 2.37], [7.02, 2.12, 4.63], [1.4, 0.98, 4.81], [8.46, 11.53, 4.17], [12.47, 1.61, 0.01], [2.82, 13.31, 9.49], [8.43, 12.47, 1.72], [6.41, 10.94, 5.49], [12.43, 10.0, 2.08], [9.64, 3.46, 6.94]], "In": [[5.73, 13.2, 11.99], [6.35, 3.72, 0.24], [11.83, 1.49, 10.0], [12.75, 7.69, 12.71], [3.76, 9.5, 0.34], [5.51, 6.77, 11.97], [10.94, 0.63, 3.27], [4.87, 7.68, 6.69]], "Se": [[5.54, 5.91, 4.83], [5.42, 12.84, 6.55], [8.71, 3.87, 3.78], [0.8, 1.1, 1.15], [10.49, 9.56, 7.59], [8.87, 0.24, 4.85], [11.84, 13.5, 12.11], [1.05, 12.23, 4.01], [1.44, 8.31, 2.42], [3.51, 10.97, 9.52], [6.15, 0.93, 0.5], [7.27, 10.88, 0.27], [4.29, 0.53, 3.73], [3.11, 12.02, 0.91], [0.53, 9.78, 12.07], [8.13, 0.22, 10.72], [12.95, 3.25, 12.03], [3.78, 6.41, 8.63], [2.18, 5.31, 4.69], [7.4, 2.37, 7.12], [0.31, 2.17, 8.58], [12.31, 6.04, 3.16], [8.88, 7.74, 3.73], [1.67, 0.11, 11.5], [12.47, 1.09, 5.37], [12.2, 9.55, 4.49], [4.91, 3.65, 2.44], [12.29, 5.46, 7.48], [10.08, 3.48, 9.57], [10.71, 8.59, 0.74], [7.06, 6.39, 0.46], [7.55, 5.95, 10.36], [11.24, 7.78, 10.49], [8.72, 5.9, 7.04], [10.36, 13.51, 8.33], [11.01, 12.14, 1.77], [0.8, 6.03, 10.91], [3.16, 7.17, 13.05], [8.83, 3.3, 12.97], [4.67, 4.04, 11.89], [0.13, 11.95, 7.65], [2.97, 9.21, 5.65], [5.27, 8.76, 2.34], [3.78, 2.9, 7.04], [6.82, 9.3, 7.15], [4.96, 0.7, 9.64], [6.24, 9.15, 10.82], [0.53, 8.71, 8.38], [1.41, 4.56, 1.26], [11.09, 2.62, 1.65], [9.84, 10.87, 11.29]]}}, "density": {"method": "The volume that VASP's r²SCAN+rVV10 gave after the learned potential's quench.", "known_error": "It was about 4% under the measured density in 32 chalcogenide glasses and films.", "g_per_cm3": 4.98}, "thermal_conductivity": {"method": "Calculated by the harmonic theory of Allen and Feldman, in r²SCAN+rVV10 without spin, by our plane-wave PAW DFT code. That relaxed the cell's atoms again at its volume, to 0.003 eV/Å, and found its force constants by perturbation theory, at 300 eV and Γ. They were interpolated to 4×4×4 wavevectors, with the long-ranged forces of the Born charges. A mode's diffusivity sums its couplings to the others by the heat flux, and we gave that sum's delta function a Gaussian's standard deviation of 0.42 meV, which is four spacings of the lower half of the modes. The modes have Bose–Einstein statistics, and the structure is frozen at every temperature. Anharmonicity, the long free paths of sound waves, any electrons' heat and a film's interfaces are left out.", "known_error": "It usually reads low, and it failed its check on changes. For about 35 chalcogenide glasses and films at room temperature, it gave a median of about 0.75 of the measured value, and 0.6 to 1.15 for eight in ten. Most bulk selenides read about 0.7, as did Ge₂Sb₂Te₅, the best-measured film, while one laboratory's films and two Te-rich glasses mostly read high. It followed the changes among bulk Ge–Ga–Se glasses, but among like tellurides it did worse than assuming none. Other temperatures are unchecked, and many such glasses soften or crystallise below 600 K.", "at_300_k_w_per_m_k": 0.2, "along_x_y_and_z_at_300_k_w_per_m_k": [0.206, 0.183, 0.21], "by_temperature_w_per_m_k": {"100 K": 0.176, "150 K": 0.19, "200 K": 0.195, "250 K": 0.198, "300 K": 0.2, "400 K": 0.202, "500 K": 0.202, "600 K": 0.203}}, "dielectric_response": {"method": "Perturbation theory in r²SCAN+rVV10 by our DFT code, on one shifted k-point, with the ions' part from the harmonic modes at Γ. One soft mode can dominate that part in a cell.", "known_error": "These weren't checked against measurements, and defect levels in a quenched cell's gap can inflate them. In 99 chalcogenide cells the electronic constant was a median 6% above that of a method in VASP, and the static one 9%. In this cell, the program warned that the k-points may be too few for this response.", "electronic_dielectric_constant": 10.7, "static_dielectric_constant": 22.8, "mean_born_charges_e": {"Ge": 2.29, "In": 3.17, "Se": -2.16}}, "notes_on_the_results": {"remarks": ["1 of the 6 melts showed Bragg peaks at first, and ended amorphous only when cooled again, faster."]}, "run_times": ["r²SCAN+rVV10 relaxation, perturbation theory with a field and Allen–Feldman sums in our DFT code (96 atoms): 688 s on 16 vCPUs (AMD EPYC)."]}